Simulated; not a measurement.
{"formula": "Ca2AgAu3Ga4", "space_group": "P-4m2", "property": "optical response and colour of a metal", "method": {"name": "r²SCAN", "program": "dft", "known_error": "In our tests on 21 metals, its reflectance near 633 nm missed the measured one by 4 percentage points in the median, but by 19 to 28 in copper, TiN and AuAl₂, and in an earlier test by 38 in VN."}, "notes": ["The spectrum is that of independent particles, without local fields or spin–orbit coupling. The free electrons' damping isn't calculated, but taken as 0.1 eV. The transitions between bands are smeared by 0.1 eV, and their lifetimes, which would smooth peaks and dips, are left out.", "A reflectance is a flat surface's at normal incidence, and the colour is that of its mirror reflection in daylight. They and ε are means over polarisations. The film is free-standing and has that mean ε, and the sunlight is AM1.5G. The sphere is far smaller than the wavelength, and a value for a range is a mean over photon energy. The dip is the lowest clear local minimum from 390 to 750 nm, and its place is only rough.", "r²SCAN puts the filled d bands of Au too high, so any transitions from them begin too low, in a true metal by some tenths of an eV.", "The lowest plasmon is taken as the first energy at which ε₁ rises through zero with an ε₂ under 2, or under 5 if that zero is sharp. The strongest peak of energy loss can lie far higher. Over 8 eV ε₁ often grazes zero, so the plasmon can be many eV wide, and another zero could have counted. Its energy hasn't been tested against measurement."], "values": {"unscreened_plasma_energy_of_free_electrons_eV": 5.42, "least_unscreened_plasma_energy_over_polarisations_eV": 3.57, "polarisation_of_plasmon_and_onset": "across c", "lowest_plasmon_eV": 11.32, "interband_onset_eV": null, "reflectance_percent": {"450 nm": 65, "550 nm": 74, "633 nm": 69, "650 nm": 68}, "permittivity_at_633_nm": {"ε1": -13, "ε2": 19}, "dip_in_reflectance": {"wavelength_nm": 720, "reflectance_percent": 65}, "interband_ε2": {"0.5 eV": 118, "0.75 eV": 56, "1 eV": 30, "1.25 eV": 22, "1.5 eV": 17, "2 eV": 18, "3 eV": 5.1, "5 eV": 6.1}, "plasmonic_quality_−ε1/ε2_at_633_nm": 0.68, "colour_CIELAB": {"L*": 88, "a*": -4, "b*": 6, "C*": 7}, "sunlight_absorbed_by_an_opaque_piece_percent": 28, "daylight_through_a_10_nm_film_percent": 29, "width_of_hyperbolic_range_eV": 0.0, "absorption_of_a_small_sphere_in_water_um2_per_um3": {"400 to 700 nm": 26, "700 to 1350 nm": 4.5}, "mean_interband_ε2_from_800_to_2500_nm": 42}, "structure": {"cell": {"a": 4.332, "c": 10.785}, "sites": [["Ca", "2g", 0, 0.5, 0.2524], ["Ag", "1a", 0, 0, 0], ["Au", "1b", 0.5, 0.5, 0], ["Au", "2g", 0, 0.5, 0.6343], ["Ga", "1c", 0.5, 0.5, 0.5], ["Ga", "1d", 0, 0, 0.5], ["Ga", "2g", 0, 0.5, 0.8669]], "relaxed_in": "r²SCAN", "starting_structure": "a calculated one from the Alexandria database"}, "ground_state": {"method": "r²SCAN", "program": "dft", "energy_above_hull_meV_per_atom": 15, "magnetic_order": "none"}, "notes_on_the_results": {"notes": ["The free electrons' plasma energy is 5.42 eV (6.1 across c and 3.6 along c). The plasmon is given for light polarised across c, where the crystal conducts best. With the transitions between bands, the lowest plasmon lies at 11.32 eV, where that polarisation's ε₁ rises through zero and ε₂, with the free electrons' part, is 1.2.", "Up to 8 eV, the mean ε₂ of the transitions between bands has a local peak of 6.5 at 4.4 eV. For light polarised across c, the ε₂ of the transitions between bands is already over 1 at 0.3 eV, the lowest energy that is looked at, so no onset is given. A clear window, in which it stays under 1 just above the plasmon, is looked for only where the plasmon lies under 5 eV.", "At 633 nm, depending on the polarisation, it reflects 68% across c and 70% along c, a contrast of 3 points by the unrounded values.", "Between 0.5 and 5 eV, a small sphere of it in water absorbs with its most prominent peak at 3.09 eV, where its cross-section for each volume is 64 μm² per μm³ and ε is −2.7 + 4.2i for the polarisation that absorbs most. The sphere's plasmon needs ε₁ near −3.5 and a small ε₂.", "From 3.71 eV to 3.99 eV, ε₁ is negative for one polarisation and positive for another, and that is the widest of several such stretches. But to count as hyperbolic it has to be larger in size than ε₂ in both, and no such range is 0.05 eV wide. Within that stretch it comes nearest at 3.88 eV, where ε is −1.4 + 5.4i across c and 0.57 + 7.2i along c."]}, "run_times": {"this_property": ["r²SCAN single point with independent-particle optics (10 atoms, 294 k-points, 147-point k-mesh for the optics, 147 bands, k·p interpolation between the k-points): 1.9 min on 4 vCPUs (AMD EPYC)."]}}